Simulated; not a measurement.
{"formula": "Cu2NiF9", "space_group": "C2", "property": "surface energy and band edges", "of": {"face": "(1 1 0)", "terminations": ["F, with CuF at 0.63 Å beneath it as cut", "F, with CuF at 0.65 Å beneath it as cut"]}, "method": {"name": "r²SCAN+U (U = 2.4 eV on Ni) on a slab", "program": "dft"}, "notes": ["The cut breaks 11.7 Cu–F (1.87 Å) bonds per nm², for the two new faces together.", "The slab's two sides differ, so its energy and stress are their means, and any pair of numbers is in the order of the terminations.", "In the slab, the orbitals that have a U started from the crystal's own filling. The free atoms were slightly shaken. The outer ions' other fillings weren't searched, and one may lie lower.", "The slab is bare and stoichiometric. A learned potential (PET-OMat) chose its cut and starting positions, from which r²SCAN+U relaxed it, with its middle held.", "The remaining notes are on the crystal's structure and ground state.", "The crystal's structure is within 0.1 Å of space group P321.", "r²SCAN+U can choose the wrong magnetic order, or give one to a crystal that really has none.", "With a U, an order of the d orbitals can distort a crystal far more than it really does."], "caution": "Some of these results are doubtful; see the notes after them.", "values": {"mean_surface_energy_J_per_m2": null, "ionisation_energy_eV": null, "electron_affinity_eV": null}, "structure": {"cell": {"a": 9.141, "b": 5.261, "c": 6.495, "beta": 90.28}, "sites": [["Cu", "4c", 0.1671, 0, 0.665], ["Ni", "2a", 0, 0.4992, 0], ["F", "2b", 0, 0.9777, 0.5], ["F", "4c", 0.0801, 0.2425, 0.8347], ["F", "4c", 0.0934, 0.7423, 0.8323], ["F", "4c", 0.1633, 0.5143, 0.1708], ["F", "4c", 0.2379, 0.2637, 0.5012]], "relaxed_in": "r²SCAN+U (U = 2.4 eV on Ni)", "starting_structure": "a calculated one, made by putting other elements into a structure from the Materials Project or the Crystallography Open Database and relaxing it with the learned potential PET-OMat", "slab": {"atoms": 72, "thickness_A": 13.7, "surface_cell": {"a": 5.27, "b": 12.99, "gamma": 89.8}}}, "ground_state": {"method": "r²SCAN+U", "program": "dft", "energy_above_hull_meV_per_atom": 58, "magnetic_order": "antiferromagnetic"}, "notes_on_the_results": {"notes": ["The slab, or the cell that it's set against, may not have kept the crystal's state of spins and orbitals. So its figures are unreliable, and none is given as a value.", "The remaining notes are on the crystal's structure and ground state.", "The crystal's relaxation began in space group P321 with 12 atoms in the primitive cell, and didn't keep that symmetry.", "The crystal has moments on Cu, which has no U, and in our tests on such compounds the gap in r²SCAN+U was typically a third of HSE06's."], "on_the_method": {"known_error": "None applies, since it gives no value."}}, "run_times": {"this_property": ["The learned potential PET-OMat, first guess at the structure, which DFT may not use (24 atoms): 10 s on 4 vCPUs (AMD EPYC).", "The learned potential PET-OMat, screening and relaxations of candidate slabs, 4 runs (at most 96 atoms): from 2.2 min (1 face) to 17 min (13 faces) on 16 vCPUs, summing to 28 min.", "r²SCAN+U relaxation in a fixed cell, 7 runs (spin-polarised): from 69 s (24 atoms, 48 k-points, 7 steps) to 8.2 min (72 atoms, 8 k-points, cell with vacuum, 8 steps) on 16 vCPUs, summing to 30 min.", "r²SCAN+U single point, 8 runs (spin-polarised): from 13 s (24 atoms, 48 k-points) to 19 min (120 atoms, 8 k-points, cell with vacuum) on 16 vCPUs, summing to 37 min.", "r²SCAN+U single point with band energies (24 atoms, 30 k-points, bands at 1 k-point, spin-polarised): 26 s on 4 vCPUs (AMD EPYC).", "HSE06 single point with band energies (24 atoms, 30 k-points, bands at 8 k-points, spin-polarised): 3.0 min on 16 vCPUs (AMD EPYC).", "Together these used 26 vCPU-hours.", "These runs were for 3 cuts of its faces together."]}}